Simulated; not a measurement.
{"formula": "YMg30VO32", "space_group": "P4/mmm", "property": "orbital make-up of the electronic states", "method": {"name": "r²SCAN+U (U = 1 eV on V), with Löwdin's projections of the states", "program": "our DFT code", "known_error": "In our tests on eleven compounds of Cr to Ni, VASP's U, which acts on other orbitals than our DFT code's, gave the d states 1 to 9 points more of the valence edge, in one made the lowest empty state another band's, and moved the d states' centre up by up to 0.4 eV and the anion's p down by up to 0.6 in the five where those were compared, while another choice of orbitals often changes a share by 10 to 60% of itself."}, "notes": ["Our DFT code projects the states on free atoms' orbitals, made orthogonal by Löwdin's method, and our own script averages over energy, so counts and shares are approximate.", "A shell's centre is the mean energy of the middle 80% of its filled states, over all its element's atoms, and its marks are the means around their 10% and 90% points. Its count includes its share of the bonds, so a formally empty shell has one too.", "Energies are from the Fermi level, and states are counted down to −12 eV. A shell may have gaps between its marks, so its centre is a mean and needn't be a level. Weight in a distant band can pull a mark far out, and the centre too.", "The U lowers the filled states of the shell that it acts on and raises the empty ones, so these figures depend on its size.", "Densities of states are of both spins, and are converged to about 5%, except beside narrow peaks and in dips. Those at the Fermi level are averaged over about 0.1 eV, so beside a steep edge they take in its tail.", "The d shell of Y is wide enough to take in part of the neighbours' states, so its weight in the filled states and at the Fermi level can be too high.", "The remaining notes are on the crystal's structure and ground state.", "r²SCAN+U can choose the wrong magnetic order, or give one to a crystal that really has none."], "caution": "Some of these results are doubtful; see the notes after them.", "structure": {"cell": {"a": 8.52, "c": 8.52}, "sites": [["Y", "1a", 0, 0, 0], ["Mg", "1b", 0, 0, 0.5], ["Mg", "1d", 0.5, 0.5, 0.5], ["Mg", "2e", 0, 0.5, 0.5], ["Mg", "2f", 0, 0.5, 0], ["Mg", "4j", 0.2562, 0.2562, 0], ["Mg", "4k", 0.2512, 0.2512, 0.5], ["Mg", "8s", 0.2566, 0, 0.2566], ["Mg", "8t", 0.2507, 0.5, 0.2516], ["V", "1c", 0.5, 0.5, 0], ["O", "2g", 0, 0, 0.2593], ["O", "2h", 0.5, 0.5, 0.2543], ["O", "4i", 0, 0.5, 0.2518], ["O", "4l", 0.259, 0, 0], ["O", "4m", 0.2512, 0, 0.5], ["O", "4n", 0.2468, 0.5, 0], ["O", "4o", 0.2498, 0.5, 0.5], ["O", "8r", 0.2498, 0.2498, 0.2495]], "relaxed_in": "r²SCAN+U (U = 1 eV on V)", "starting_structure": "a calculated one from the Materials Project"}, "values": {"filled_shells": {"Y 4d": {"electrons_per_atom": 1.4, "centre_eV": -9.44, "lower_mark_eV": -10.7, "upper_mark_eV": -7.9}, "V 3d": {"electrons_per_atom": 3.6, "centre_eV": -4.52, "lower_mark_eV": -9.2, "upper_mark_eV": -3.5}, "O 2p": {"electrons_per_atom": 5.5, "centre_eV": -8.26, "lower_mark_eV": -10.1, "upper_mark_eV": -7.0}}, "states_at_the_fermi_level_per_eV_per_atom": 0.027, "mean_states_per_eV_per_atom_in_ranges_from_the_fermi_level": {"−1.5 to 0 eV": 0.01, "−0.3 to 0 eV": 0.024, "0 to 0.3 eV": 0.071, "0 to 1.5 eV": 0.16}, "shares_at_the_fermi_level_percent": {"O 2p": 11, "Y 4d": 5, "V 3d": 1, "the rest": 82}, "states_at_the_fermi_level_per_eV_per_atom_of_its_element": {"Y 4d": 0.087, "V 3d": 0.021, "O 2p": 0.006}}, "ground_state": {"method": "r²SCAN+U", "program": "our DFT code", "energy_above_hull_meV_per_atom": 75, "magnetic_order": "ferromagnetic", "kind_of_order_is_decided_in_this_method": false}, "notes_on_the_results": {"notes": ["What a shell has below the lowest energy that is counted, as in the 2s bands of N, O and F, is left out, so its count can be short. That limit may run through a band here, so the marks and centres of O 2p may depend on it.", "Within 1.5 eV of the Fermi level the density of states, per eV and atom and averaged over about 0.1 eV, is highest (0.50) at +0.35 eV. It stays above half of that from +0.23 to +0.42 eV. Unaveraged, it is under 0.002, as in a gap or a very light band, from about −3.47 to −1.07 eV.", "The rest of the states lies in shells that aren't named, such as most elements' outer s, or in no orbital, as between the atoms. At the Fermi level it is so large that the named shells are a poor description. Most metals' empty p shells aren't projected on, so their neighbours' counts and shares take in part of that weight.", "The remaining notes are on the crystal's structure and ground state.", "The lowest calculated mixture of competing phases rests on the fitted energy of V, with which that metal's compounds are usually off by 0.1 eV for each of its atoms, and seldom by over 0.3. Alloys and other metal-rich compounds of V are left out in r²SCAN+U, and one of them might lower the mixture.", "The magnetic order is undecided, since the lowest states are too close to rank with confidence. The spins lie 8.5 Å or more apart and hardly couple, so they would be paramagnetic at all but the lowest temperatures.", "The electrons with a U may settle in several states, and this is the lowest that a search found in this cell.", "The ground state's Fermi level lies about 1.1 eV above a gap of about 2.4 eV, with 1 electron between them for every 64 atoms.", "The crystal comes out as a metal with its U, which suits insulators: a U favours moments, and an order of charges or orbitals that would open a gap can be missed."]}, "run_times": {"this_property": ["Our DFT code, r²SCAN+U single point with density of states (64 atoms, 4×4×4 k-mesh, 8×8×8 k-mesh for the density of states, spin-polarised): 7.9 min on 16 vCPUs (Intel Xeon)."]}}